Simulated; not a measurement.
{"formula": "Ba2BiSbO6", "space_group": "C2/m", "property": "point defect", "of": {"defect": "Sn on Bi's site"}, "method": {"name": "HSE06 supercell at one k-point, with the atoms held where r²SCAN left them after a search in PBEsol, and corrected for its size", "program": "VASP 6.6.1, with our DFT code for the band gap and the permittivities, and pydefect 0.10.1 for the correction", "known_error": "Twenty donors' levels were 0.13 eV from measured ones on average, but the eight deeper than 0.1 eV were 0.3 off and the worst 1.2."}, "notes": ["Charges from +1 to −1 were calculated, in a supercell of 60 atoms whose images lie 10.5 Å apart. There, at one mean-value k-point, away from Γ, VASP relaxed nine defect structures with PBEsol, and then, with r²SCAN, the best at each charge that the defect held. A relaxation stops, often at its first step in the second functional, once it is predicted to gain under 4 meV more in the first or 8 meV in the second, and that gain is counted. One that runs out of steps may have up to 50 meV left. The size correction (after Kumagai and Oba) uses a static permittivity of 28 to 32 by axis.", "Only the nearest neighbours are listed, so longer bonds may be left out.", "In such a compound of Bi, HSE06's gap may be too wide as well as too narrow, and the levels' depths err with it.", "The remaining notes are on the crystal's structure and ground state.", "With spin–orbit coupling a gap in r²SCAN is usually too narrow, so it needn't be nearer the real one than the gap without."], "values": {"host_band_gap_eV": 2.81, "stable_charges": [1, -1], "transition_levels": [{"charges": "+1/-1", "above_valence_band_eV": 2.13, "below_conduction_band_eV": 0.68}]}, "structure": {"cell": {"a": 10.465, "b": 6.041, "c": 6.094, "beta": 125.32}, "sites": [["Ba", "4i", 0.2489, 0, 0.7459], ["Bi", "2a", 0, 0, 0], ["Sb", "2d", 0, 0.5, 0.5], ["O", "4i", 0.2692, 0, 0.2141], ["O", "8j", 0.0294, 0.2666, 0.2999]], "relaxed_in": "r²SCAN", "starting_structure": "a measured one from the Crystallography Open Database"}, "ground_state": {"method": "r²SCAN", "program": "our DFT code", "energy_above_hull_meV_per_atom": 0, "magnetic_order": "none"}, "notes_on_the_results": {"notes": ["VASP then ran HSE06 on three of the defect's structures and on the perfect cell, with the atoms held. Those are the states that were stable in r²SCAN or might become so, and the hybrid hasn't tested any other charge. The valence-band top is the perfect cell's highest level, moved by r²SCAN's step from its k-point to the true top, and the gap of 2.8 eV is HSE06's by our DFT code. These values leave out spin–orbit coupling, which narrows the ground state's gap by 0.26 eV.", "As the Fermi level rises through the gap, the defect's charge goes from +1 to −1. (+1/−1) lies 2.13 eV above the valence-band top and 0.68 eV below the conduction-band bottom. It takes more than one electron at once (negative U), and there the charge 0 lies 0.33 eV higher.", "Counting from the valence-band top, the study from r²SCAN's energies, in the same gap, has (+1/−1) at 2.21 eV.", "At a charge of −1, it has 6 O at 2.34 Å, where Bi had 6 O at 2.32 Å. At a charge of +1, it has 6 O at 2.13 Å, where Bi had 6 O at 2.32 Å.", "The remaining notes are on the crystal's structure and ground state.", "Without spin–orbit coupling, a wide gap in r²SCAN of an oxide of Bi is typically within about 10% of the measured edge of absorption."]}, "run_times": {"this_property": ["Our DFT code, r²SCAN single point (10 atoms, 4×4×4 k-mesh): 8 s on 4 vCPUs (AMD EPYC).", "Our DFT code, HSE06 single point with band energies (10 atoms, 4×4×4 k-mesh, bands at 3 k-points): 40 s on 16 vCPUs (AMD EPYC).", "Our DFT code, r²SCAN single point with band energies (10 atoms, 5×5×5 k-mesh, bands at 4 k-points): 10 s on 4 vCPUs (AMD EPYC).", "Our DFT code, r²SCAN DFPT Γ-point phonons, permittivity and Born charges with their ground state (10 atoms, 4×4×4 k-mesh, further k-points of its own for the field's response): 22 s on 16 vCPUs (AMD EPYC).", "pydefect, finite-size charge corrections, 10 runs: 2 to 3 s each on 4 vCPUs, summing to 22 s.", "Its runs, timed or not, include those on the perfect crystal, and the semilocal search for the defect's structures."]}}